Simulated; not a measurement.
{"formula": "PdCl4", "space_group": "C2/c", "property": "band gap", "method": {"name": "HSE06, without phonons or spin–orbit coupling, but for the values that name the coupling", "program": "dft", "known_error": "We have no test on such crystals, and in our tests on nine compounds of Pd, Pt or Ir without moments, none an oxide, fluoride or chloride, HSE06 missed the measured gap by 0.3 eV on average, either way."}, "notes": ["HSE06's band edges were sought on its k-mesh, at points where the ground state's bands lie at or near their edges, and where its own levels pointed to a narrower gap. So a place that symmetry doesn't fix is usually taken from those bands, and is only rough.", "Coordinates of k are in the reciprocal axes of the conventional cell."], "caution": "The crystal's structure or ground state is in some doubt; see the notes after the results.", "values": {"band_gap_eV": 1.83, "gap_type": "indirect", "valence_top_at": "zone-boundary point k = (0, 1, 0)", "conduction_bottom_at": "near k = (0.23, 1, 0.14)", "least_direct_gap_eV": 1.9, "least_direct_gap_at": "near k = (0.25, 1, 0.1)", "band_gap_with_spin_orbit_eV": 1.82}, "structure": {"cell": {"a": 6.852, "b": 13.649, "c": 5.978, "beta": 124.58}, "sites": [["Pd", "4e", 0, 0.0628, 0.25], ["Cl", "8f", 0.2325, 0.0625, 0.724], ["Cl", "8f", 0.2382, 0.1784, 0.2483]], "relaxed_in": "r²SCAN+rVV10", "starting_structure": "a calculated one from the Open Quantum Materials Database"}, "ground_state": {"method": "r²SCAN+rVV10", "program": "dft", "energy_above_hull_meV_per_atom": 16, "band_gap_eV": 0.84, "magnetic_order": "none"}, "notes_on_the_results": {"notes": ["The gap with spin–orbit coupling is HSE06's, less the 0.01 eV that the coupling takes from the gap in r²SCAN on this structure.", "The remaining notes are on the crystal's structure and ground state.", "The crystal's relaxation moved far from the starting structure.", "Another structure of this formula, one built by analogy with a form of PtI₄, in space group Pbca, lies 15 meV per atom below the crystal."]}, "run_times": {"this_property": ["HSE06 single point with band energies (10 atoms, 75 k-points, bands at 8 k-points): 14 s on 16 vCPUs (AMD EPYC).", "r²SCAN single point, 2 runs (10 atoms): 9 s (40 k-points) and 20 s (162 k-points) on 4 vCPUs (Intel Xeon).", "r²SCAN single point with band energies (10 atoms, 120 k-points, bands at 156 k-points): 11 s on 16 vCPUs (Intel Xeon).", "r²SCAN single point with band energies, 2 runs (10 atoms, 120 k-points): 16 s (bands at 15 k-points) and 21 s (bands at 17 k-points) on 4 vCPUs (Intel Xeon).", "r²SCAN+SOC single point with band energies (10 atoms, 60 k-points, with a search for the band edges over many further k-points): 15 s on 16 vCPUs (Intel Xeon).", "Together these used 15 vCPU-minutes.", "Of these, the runs added for a study of the band edges with spin–orbit coupling (methods run: r²SCAN, r²SCAN+SOC) used 11 vCPU-minutes.", "A calculation may also rest on runs that weren't added for it."]}}